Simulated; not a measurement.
{"formula": "CaScAl", "space_group": "P6_3/mmc", "property": "plasma frequency and Fermi velocity", "method": {"name": "r²SCAN", "program": "The DFT code and BoltzTraP2 26.3.1", "known_error": "In our tests on 28 metals, its plasma frequencies missed the measured ones by 13% in the median and were mostly too high, most of all in the magnets Fe and FeSn, at 1.7 and 2.6 times the measured."}, "notes": ["BoltzTraP2 interpolated the bands from 296 irreducible k-points. The sums over the Fermi surface are at 300 K, without spin–orbit coupling. The plasma frequency is Drude's, unscreened. All electrons are taken to have one mean free path λ, which isn't calculated. Correlations that make electrons heavier are left out."], "structure": {"cell": {"a": 5.089, "c": 6.678}, "sites": [["Ca", "2a", 0, 0, 0], ["Sc", "2c", "1/3", "2/3", 0.25], ["Al", "2d", "1/3", "2/3", 0.75]], "relaxed_in": "r²SCAN", "starting_structure": "a calculated one from the Alexandria database"}, "values": {"plasma_frequency_eV": 1.74, "rms_fermi_velocity_1e5_m_per_s": 3.67, "resistivity_times_mean_free_path_1e-16_ohm_m2": 63.6, "lowest_plasma_frequency_eV": 1.64, "highest_plasma_frequency_eV": 1.92, "resistivity_times_mean_free_path_along_best_axis_1e-16_ohm_m2": 54.7, "resistivity_times_mean_free_path_along_worst_axis_1e-16_ohm_m2": 69.3}, "ground_state": {"method": "r²SCAN", "program": "dft", "energy_above_hull_meV_per_atom": 122, "magnetic_order": "none"}, "notes_on_the_results": {"notes": ["The plasma frequency is 1.64 eV in the ab plane and 1.92 along c, with a root mean square of 1.74. On their own k-mesh, these sums have 0.21 states per eV and atom at the Fermi level.", "The resistivity times λ is 69.3 × 10⁻¹⁶ Ω m² in the ab plane and 54.7 along c, with a harmonic mean of 63.6."]}, "run_times": {"this_property": ["r²SCAN single point with band energies, 2 runs (6 atoms, 384 k-points): 11 s (bands at 48 k-points) and 14 s (bands at 126 k-points) on 4 vCPUs (Intel Xeon).", "r²SCAN single point with band energies, 3 runs (6 atoms, 384 k-points): from 3 s (bands at 320 k-points) to 8 s (bands at 296 k-points) on 16 vCPUs, summing to 18 s.", "BoltzTraP2, band interpolation and Boltzmann transport, 3 runs (6 atoms, 5 bands): from 2 s (48 irreducible k-points) to 3 s (296 irreducible k-points) on 4 vCPUs (AMD EPYC), summing to 8 s.", "Together these used 7.0 vCPU-minutes."]}}